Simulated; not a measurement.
{"formula": "Ca10AlTi8NbSi10O50", "space_group": "P-1", "property": "effective masses", "method": {"name": "r²SCAN without spin–orbit coupling or phonons, as the bare bands' conductivity masses, averaged over each edge's carriers at 300 K", "program": "The DFT code and BoltzTraP2 26.3.1", "known_error": "We have no test on bands as narrow as its holes', whose masses depend strongly on the functional, and whose real carriers often hop as small polarons, while in our tests the electrons' masses of 12 semiconductors were 8% off HSE06's."}, "notes": ["A carrier's mass is the harmonic mean over directions.", "The distance to the next band is the least at one k-point, among the states within 0.1 eV of the edge.", "A density-of-states mass gives the effective density of states at 300 K, and can lie under the conductivity mass where a band isn't parabolic.", "Values are capped at 50 mₑ. A heavier mass is only rough, and the interpolation's noise can make it far too light.", "The calculated cell is nearly 5 copies of a smaller one. That folds the bands, so the next band can be the same one, brought from another wavevector.", "The remaining notes are on the crystal's structure and ground state.", "In a wide-gap oxide of Ti, V, Nb, Ta, Mo or W, the gap in r²SCAN is typically 0 to 15% below the measured edge of absorption, by our tests."], "values": {"electron_mass_mₑ": 2.1, "electron_masses_by_direction_mₑ": {"at 4° from b": 0.77, "at 9° from the normal to the bc plane": 9.7, "normal to the ab plane": "over 50"}, "electron_density_of_states_mass_mₑ": 3.3, "effective_density_of_conduction_states_at_300_K_per_cm3": 1.5e+20, "distance_to_the_next_conduction_band_eV": 0.0, "hole_mass_mₑ": 4.0, "hole_masses_by_direction_mₑ": {"at 16° from a": 2.1, "at 16° from the normal to the ac plane": 3.8, "normal to the ab plane": "over 50"}, "hole_density_of_states_mass_mₑ": 2.9, "effective_density_of_valence_states_at_300_K_per_cm3": 1.2e+20, "distance_to_the_next_valence_band_eV": 0.02}, "structure": {"cell": {"a": 6.573, "b": 7.038, "c": 21.963, "alpha": 86.77, "beta": 81.62, "gamma": 66.2}, "sites": [["Ca", "2i", 0.0651, 0.2335, 0.8684], ["Ca", "2i", 0.1379, 0.7538, 0.732], ["Ca", "2i", 0.2657, 0.2498, 0.4681], ["Ca", "2i", 0.3326, 0.7467, 0.3317], ["Ca", "2i", 0.4754, 0.2343, 0.068], ["Al", "1a", 0, 0, 0], ["Ti", "2i", 0.2009, 0.0013, 0.6], ["Ti", "2i", 0.2008, 0.5014, 0.6002], ["Ti", "2i", 0.3975, -0.0039, 0.2004], ["Ti", "2i", 0.3975, 0.4965, 0.1991], ["Nb", "1c", 0, 0.5, 0], ["Si", "2i", 0.0668, 0.7552, 0.8727], ["Si", "2i", 0.1382, 0.2514, 0.7278], ["Si", "2i", 0.2636, 0.7497, 0.4724], ["Si", "2i", 0.3341, 0.2486, 0.3275], ["Si", "2i", 0.454, 0.7547, 0.072], ["O", "2i", 0.0139, 0.2451, 0.9728], ["O", "2i", 0.0553, 0.383, 0.0862], ["O", "2i", 0.0572, 0.1191, 0.6849], ["O", "2i", 0.0697, 0.5917, 0.2249], ["O", "2i", 0.0958, 0.0831, 0.1735], ["O", "2i", 0.1009, 0.9094, 0.4259], ["O", "2i", 0.1263, 0.409, 0.3742], ["O", "2i", 0.1433, 0.8842, 0.9171], ["O", "2i", 0.1414, 0.6171, 0.515], ["O", "2i", 0.1877, 0.751, 0.6282], ["O", "2i", 0.2153, 0.2505, 0.572], ["O", "2i", 0.2594, 0.3853, 0.6854], ["O", "2i", 0.2527, 0.1157, 0.2849], ["O", "2i", 0.275, 0.5966, 0.8259], ["O", "2i", 0.2932, 0.9134, 0.0261], ["O", "2i", 0.3016, 0.088, 0.7736], ["O", "2i", 0.3338, 0.4061, 0.9746], ["O", "2i", 0.3402, 0.6154, 0.1147], ["O", "2i", 0.344, 0.8832, 0.515], ["O", "2i", 0.3868, 0.7469, 0.2279], ["O", "2i", 0.4089, 0.2479, 0.1717], ["O", "2i", 0.4552, 0.3819, 0.2848], ["O", "2i", 0.4576, 0.1185, 0.8851], ["O", "2i", 0.4716, 0.5891, 0.4258], ["O", "2i", 0.4972, 0.0887, 0.3738]], "relaxed_in": "r²SCAN", "starting_structure": "a calculated one from the Materials Project"}, "ground_state": {"method": "r²SCAN", "program": "dft", "energy_above_hull_meV_per_atom": 2, "magnetic_order": "none"}, "notes_on_the_results": {"notes": ["Electrons: 0.77 mₑ at 4° from b, 9.65 at 9° from the normal to the bc plane and 440 normal to the ab plane, with a harmonic mean of 2.14. Their density-of-states mass, with all bands and valleys, is 3.27 mₑ. At the edge's own wavevector, the next band lies 0.04 eV higher. Among the states within 0.1 eV of the edge, that vertical distance falls to zero.", "Holes: 2.08 mₑ at 16° from a, 3.80 at 16° from the normal to the ac plane and over 420 normal to the ab plane, with a harmonic mean of 4.03. Their density-of-states mass, with all bands and valleys, is 2.87 mₑ. At the edge's own wavevector, the next band lies 0.13 eV lower. Among the states within 0.1 eV of the edge, that vertical distance falls to about 0.02 eV."]}, "run_times": {"this_property": ["r²SCAN single point with band energies, 8 runs (80 atoms, 12 k-points): from 16 s (bands at 1 k-point) to 3.8 min (bands at 160 k-points) on 16 vCPUs (AMD EPYC), summing to 17 min.", "BoltzTraP2, band interpolation and Boltzmann transport (80 atoms, 29 bands, 496 irreducible k-points): 8 s on 4 vCPUs (AMD EPYC).", "Together these used 4.7 vCPU-hours."]}}